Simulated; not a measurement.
{"formula": "BaCu2SnS4", "space_group": "C2", "property": "elastic stiffness", "method": {"name": "r²SCAN, from the stresses under strains of about 1% with the atoms relaxed, at 0 K", "program": "dft", "known_error": "In our tests of r²SCAN on semiconductors and insulators without moments, the bulk modulus was typically 6% from the measured one (167 crystals), and the shear modulus 4%, mostly too high (57)."}, "notes": ["The constants are the independent ones, in Voigt's notation, with x along a and y in the plane of a and b.", "The first three moduli are a polycrystal's, as Hill's means of Reuss's and Voigt's bounds, and they give the sound speeds and the Debye temperature. The hydrostatic bulk modulus is a single crystal's, in the limit of zero pressure. The minimum conductivity is Cahill's estimate of what vibrations alone would carry in the same solid fully disordered, at high temperature, and isn't the crystal's.", "An elastically stable crystal can still have unstable vibrations.", "The values leave out spin–orbit coupling.", "The remaining notes are on the crystal's structure and ground state.", "r²SCAN puts Cu's and Ag's filled d levels too high, so such a compound's gap is typically 0.6 to 1.1 eV too narrow, and can close."], "structure": {"cell": {"a": 10.816, "b": 6.32, "c": 7.514, "beta": 131.18}, "sites": [["Ba", "2a", 0, 0, 0], ["Cu", "4c", 0.2003, 0.9423, 0.6227], ["Sn", "2b", 0, 0.505, 0.5], ["S", "4c", 0.1715, 0.7397, 0.8357], ["S", "4c", 0.1765, 0.2696, 0.4968]], "relaxed_in": "r²SCAN", "starting_structure": "a calculated one from the Alexandria database"}, "values": {"bulk_modulus_GPa": 39.1, "shear_modulus_GPa": 18.5, "young_modulus_GPa": 48.1, "poisson_ratio": 0.3, "elastically_stable": true, "elastic_constants_GPa": {"C11": 67.9, "C12": 41.5, "C13": 22.2, "C22": 94.8, "C23": 21.3, "C33": 45.6, "C44": 18.4, "C55": 12.4, "C66": 26.5, "C15": -1.7, "C25": -4.4, "C35": -0.1, "C46": -4.8}, "density_g_per_cm3": 4.39, "hydrostatic_bulk_modulus_GPa": 36.3, "bulk_modulus_bounds_GPa": [36.3, 42.0], "shear_modulus_bounds_GPa": [17.4, 19.7], "universal_anisotropy_index": 0.81, "bulk_over_shear_modulus": 2.11, "young_moduli_along_x_y_z_GPa": [45.7, 66.9, 37.4], "linear_compressibilities_along_x_y_z_per_TPa": [6.96, 3.85, 16.7], "longitudinal_sound_speed_km_per_s": 3.81, "transverse_sound_speed_km_per_s": 2.05, "mean_sound_speed_km_per_s": 2.29, "debye_temperature_K": 236, "minimum_lattice_thermal_conductivity_W_per_m_K": 0.53}, "measured": ["Measured on BaCu2SnS4 (P31): Debye temperature 275.4 K (polycrystal, calorimetric, T^3 term of low-temperature heat capacity).", "Measured on Cu2BaSnS4 (trigonal, P31): density 4.532 g/cm³ (directly measured density).", "Measured on Cu2BaSnS4 (trigonal, P31): density 4.582 g/cm³ (calculated from X-ray cell).", "Measured on Cu2BaSnS4 (trigonal, P31): density 4.574 g/cm³ (single crystal, calculated from X-ray cell)."], "ground_state": {"method": "r²SCAN", "program": "dft", "energy_above_hull_meV_per_atom": 29, "magnetic_order": "none"}, "notes_on_the_results": {"notes": ["The remaining notes are on the crystal's structure and ground state.", "The crystal lies 29 meV per atom above another structure of this formula, one from the Materials Project in space group P3_121."]}, "run_times": {"this_property": ["r²SCAN relaxation in a fixed cell for the elastic constants, 9 runs (8 atoms, 96 k-points): from 10 s (3 steps) to 23 s (5 steps) on 16 vCPUs (AMD EPYC), summing to 2.3 min."]}}